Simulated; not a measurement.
{"property": "capture of carriers at a defect's level", "host": "monoclinic HfO₂", "formula": "HfO2", "space_group": "P2_1/c", "defect": "an interstitial Cu", "symbol": "Cu_i", "level": "(+3/+2)", "series": ["Capture at the levels of Cu_i in monoclinic HfO₂", "Capture at the (+3/+2) level of Cu_i in monoclinic HfO₂, alone and with a neighbouring defect", "Capture at the (+3/+2) level of interstitials in monoclinic HfO₂", "Capture at the (+3/+2) level of interstitial Cu, in several hosts"], "method": "Every value is calculated by DFT, and not measured, in our plane-wave PAW DFT code. Each is under its method's name: the screened hybrid HSE06; DD-r²SCAN, which is r²SCAN with a share of 1/ε∞ = 0.22 of unscreened exact exchange; the middle-range hybrid HISS; or plain r²SCAN, whose gap is too narrow. The cell has 144 sites, on r²SCAN's lattice, with one mean-value k-point and smooth cutoffs centred on 510 eV (HSE06 and HISS) and 540 eV (DD-r²SCAN and r²SCAN). Each charge's start came from a search of many sites, shapes and spins in r²SCAN and HSE06, on an earlier build. HSE06 relaxed those starts. To find two states that a downhill path joins, one charge's structure is then given the other charge and relaxed. Each method relaxed both states at those spins, and followed each along the line through the minima, with closed shells kept unpolarised. Lower electronic states were searched for at both minima's structures, and not at the other points. The points take a looser SCF tolerance than the default, which moved a test's energy by under 0.2 meV. Where the carrier leaves its orbital on the defect, the difference of the two curves is extended as a straight line. Levels have Kumagai and Oba's correction (Phys. Rev. B 89, 195205), and count from that method's own band edges. The ions beyond the cell are added, as a second vibration that a point charge displaces, to the relaxation energies, Huang–Rhys factors, light, barriers and cross-sections. Cross-sections follow Alkauskas, Yan and Van de Walle (Phys. Rev. B 90, 075202), on each method's anharmonic curves. All take HSE06's electron–phonon coupling with the bands within 26 meV of the edge, uncorrected for the cell's charge, and a point charge's Sommerfeld factor at HSE06's harmonic mean mass. That analysis is by our own code. There is no spin–orbit coupling, dispersion term, vibrational entropy or narrowing of the gap by vibrations.", "lab_check": {"result": "This kind missed most of the marks that were set before it was compared with measurements. Only its levels passed. The figures are HSE06's, mostly for Si, Ge and GaN, and no gate oxide or silicon nitride was checked.", "levels": "Passed in HSE06 and DD-r²SCAN, and missed in the other two. 55 of 57 were found, and missed by 0.13 eV on average (10% of the gap), and by up to 0.67. DD-r²SCAN's missed by 0.13, HISS's by 0.18 and r²SCAN's by 0.28. Differences within a host missed by 0.14 eV, which is 90% of their mean size, though those over 0.2 eV had the right sign in 93% of pairs. The only three in oxides (Ga₂O₃ and ZnO) were all about 0.4 eV too shallow (34 to 71% of their depth). HSE06's gaps of GaN and AlN are 8% too narrow, and the other hybrids' 5 to 16% too wide. Oxides' gaps may be further off.", "relaxation_energies": "Missed. 20 were too large by 0.17 eV on average (53% of the measured mean), as an offset and not a factor, and the other hybrids' were larger still. In GaN about 0.07 eV of that comes from how the measured ones are defined. Changes within a host were good to 28%, and those over 0.1 eV had the right sign in 96% of pairs. Ten phonon energies were 37% too low, largely as they leave out the ions beyond the cell.", "light": "Missed. All 16 energies were too low, by 0.45 eV on average (17%; DD-r²SCAN's missed by 12% and HISS's by 11%) and by up to 1.3 in ZnO, though changes over 0.2 eV within a host all had the right sign. Ten widths in GaN were within 11% on average, but their order was unreliable.", "cross_sections": "Missed badly. 30 of 44 got a value. The 16 that release under three times their relaxation energy were off by a median factor of 10, and by up to 10⁵. The other 14 were off by a median factor of about 6,000, and by up to 10¹⁰ or more, nearly all too low, as were all 7 at attractive centres.", "barriers": "Missed. The cross-sections' own had a value for only 11, which missed by 0.02 eV on average, or as much as their size. Of the 16 classical barriers on the curves, 8 were under 0.1 eV, and the rest were 0.12 to 2.3 eV. So a high barrier or a small cross-section here doesn't show that the real capture is slow."}, "known_error": "A random sample, of 69 levels of 25 defects, was repeated in HSE06 in a cell about twice as large, at one k-point. In gaps over 2 eV the levels moved by 0.3% of the gap on average, the relaxation energies by 1.5% of their mean and the barriers by 5% of theirs. In narrower gaps those were 1.3%, 7% and 27%, the last mostly in a few cases. Cross-sections typically moved under twofold, but at worst by over 10⁵ (in Ge). By the later, fuller set of those repeats, about one in nine distances between the minima, and one in seven Huang–Rhys factors, moved by 10% or more. Searching 26 crossings in all coordinates changed their barriers by about 20% of their mean, and lowered 5 by over 0.1 eV. In a small cell, VASP's HSE06 repeated 172 sums of the two relaxation energies to 0.3% of their mean in the wider gaps, and to 0.5% in the narrower. In one more it ended in another electronic state, and was 55% higher. A barrier that rests on an extended curve is rough. Searching 61 defects again, with three times the random moves, found a lower state at 7 of their 183 stable charges (4%).", "definitions": "Q is the mass-weighted distance along the straight line from the higher charge's minimum (x = 0) to the lower's (x = 1). A charge's relaxation energy is its energy at the other's structure above its own minimum. Its phonon energy is from the cell's curvature along Q about that minimum, and its Huang–Rhys factor counts the phonons in its relaxation. A barrier on the curves is the least classical energy at which the two states meet, with the carrier at its band's edge. Tunnelling or a crossing off the line can make a real activation energy far lower, and a repulsive centre's field adds to it. Marcus's is (released − λ)²/4λ, for the mean relaxation energy λ, where the two are within twofold. A capture is inverted if it releases more than the final charge's relaxation energy. Light's energies are vertical ones, between the level and that band's edge. They're given where they lie in the gap and both charges keep the carrier on the defect, and don't show that it glows. A width is at half height, for a Gaussian. It takes one vibration along the line for all those in the cell, and so is narrower than they would give wherever soft and stiff ones both take part. A cross-section is for direct capture by many phonons alone, into one final structure, and is the coefficient over √(3kT/m), with the density-of-states mass. It leaves out capture through excited or hydrogen-like states, other vibrations, Auger capture and light, so a real one can be far larger. The carrier is taken to be in its band, though many oxides trap holes by themselves. A host's atom between the sites, with an empty site beside it, has sometimes just swung aside by about 1 Å, with its bonds whole. A small v is a vacancy.", "notes_with_values_in_HSE06_unless_they_name_another_method": ["In this host HSE06 traps a hole with no defect, about 0.11 eV from its band's edge. So a defect binds one only by as much as its level is deeper than that."], "band_gap_eV": {"HSE06": 5.72, "DD-r²SCAN": 6.58, "HISS": 6.58, "r²SCAN": 4.59}, "level_above_valence_band_eV": {"HSE06": 0.59, "DD-r²SCAN": 0.89, "HISS": 0.86, "r²SCAN": 0.28}, "distance_between_the_minima_u½Å": {"HSE06": 1.95, "DD-r²SCAN": 1.95, "HISS": 1.97, "r²SCAN": 1.85}, "longest_move_of_an_atom_Å": {"HSE06": 0.1, "DD-r²SCAN": 0.1, "HISS": 0.11, "r²SCAN": 0.09}, "part_of_each_relaxation_energy_from_ions_beyond_the_cell_eV": 0.28, "states": [{"charge": 3, "net_spin_μB": 0, "structure_in_HSE06": "One Cu lies between the sites, with 4 O at 1.80 to 1.81 Å and 2 Hf at 2.59 Å.", "relaxation_energy_eV": {"HSE06": 1.0, "DD-r²SCAN": 1.04, "HISS": 1.12, "r²SCAN": 0.78}, "phonon_energy_meV": {"HSE06": 42, "DD-r²SCAN": 43, "HISS": 45, "r²SCAN": 38}, "Huang_Rhys_factor": {"HSE06": 20.0, "DD-r²SCAN": 21.0, "HISS": 22.0, "r²SCAN": 16.0}}, {"charge": 2, "net_spin_μB": 1, "structure_in_HSE06": "One Cu lies between the sites, with 4 O at 1.90 to 1.91 Å and 2 Hf at 2.55 Å.", "relaxation_energy_eV": {"HSE06": 1.11, "DD-r²SCAN": 1.15, "HISS": 1.24, "r²SCAN": 0.95}, "phonon_energy_meV": {"HSE06": 41, "DD-r²SCAN": 42, "HISS": 44, "r²SCAN": 39}, "Huang_Rhys_factor": {"HSE06": 23.0, "DD-r²SCAN": 24.0, "HISS": 25.0, "r²SCAN": 20.0}}], "electron_capture": {"reaction": "Cu_i(+3) + e⁻ → Cu_i(+2)", "centre": "attractive", "energy_released_eV": {"HSE06": 5.13, "DD-r²SCAN": 5.69, "HISS": 5.71, "r²SCAN": 4.3}, "barrier_on_the_curves_eV": {"HSE06": "over 2.5", "DD-r²SCAN": "over 2.5", "HISS": "over 2.5", "r²SCAN": "over 2.5"}, "Marcus's_barrier_eV": {"HSE06": "over 2.5", "DD-r²SCAN": "over 2.5", "HISS": "over 2.5", "r²SCAN": "over 2.5"}, "emitted_light_eV": {"HSE06": 4.02, "DD-r²SCAN": 4.53, "HISS": 4.48, "r²SCAN": 3.35}, "its_width_at_0_K_eV": {"HSE06": 0.59, "DD-r²SCAN": 0.6, "HISS": 0.62, "r²SCAN": 0.54}, "doubts_on_the_cross_section": "In HSE06 the capture releases over three times its relaxation energy, where one vibration gives far too little, and other routes usually take over. The coupling along the line is very weak, as it is where symmetry forbids it, so other vibrations, or a band just past the edge, may carry the capture. An attractive centre often captures much faster through its hydrogen-like states.", "direct_multiphonon_cross_section_at_300_K_cm²": {"HSE06": "under 1e-24", "DD-r²SCAN": "under 1e-24", "HISS": "under 1e-24", "r²SCAN": "under 1e-24"}, "in_HSE06": {"coupling_eV_per_u½Å": 0.0002, "coupling_taken_at": "Cu_i(+2)", "Sommerfeld_factor_at_300_K": 31.0}}, "hole_capture": {"reaction": "Cu_i(+2) + h⁺ → Cu_i(+3)", "centre": "repulsive", "energy_released_eV": {"HSE06": 0.59, "DD-r²SCAN": 0.89, "HISS": 0.86, "r²SCAN": 0.28}, "barrier_on_the_curves_eV": {"HSE06": 0.05, "DD-r²SCAN": 0.01, "HISS": 0.02, "r²SCAN": 0.09}, "Marcus's_barrier_eV": {"HSE06": 0.05, "DD-r²SCAN": 0.01, "HISS": 0.02, "r²SCAN": 0.1}, "absorbed_light_that_frees_the_carrier_eV": {"HSE06": 1.7, "DD-r²SCAN": 2.05, "HISS": 2.1, "r²SCAN": 1.23}, "doubts_on_the_cross_section": "A point charge overstates the repulsion of so heavy or weakly screened a carrier.", "direct_multiphonon_cross_section_at_300_K_cm²": {"HSE06": 2.2e-20, "DD-r²SCAN": 9.8e-20, "HISS": 6.2e-20, "r²SCAN": 4e-21}, "its_range_among_the_hybrids_in_decades": 0.6, "in_HSE06": {"coupling_eV_per_u½Å": 0.035, "coupling_taken_at": "Cu_i(+3)", "Sommerfeld_factor_at_300_K": 6.9e-06, "coefficient_at_300_K_cm³_per_s": 1.5e-13, "cross_section_cm²": {"150 K": 4.9e-22, "450 K": 1.4e-19}, "its_activation_energy_near_300_K_eV": 0.13}}, "agreement_between_methods": {"the_level_lies": {"in the gap's lower half": "HSE06, DD-r²SCAN, HISS and r²SCAN"}, "the_lower_barrier_on_the_curves_is": {"the hole's": "HSE06, DD-r²SCAN, HISS and r²SCAN"}, "the_electron's_capture_is": {"inverted": "HSE06, DD-r²SCAN, HISS and r²SCAN"}, "the_hole's_capture_is": {"not inverted": "HSE06, DD-r²SCAN, HISS and r²SCAN"}, "range_of_λ_among_the_hybrids_as_percent_of_its_mean": 11}, "atoms_in_HSE06": {"orbital_that_takes_the_carrier": "By Löwdin's projections at x = 0.5 and one k-point, which can make like atoms differ, it has 37% on Cu1 (mostly d), 13% on O3 (mostly p), 13% on O4 (mostly p), 13% on O1 (mostly p) and 13% on O2 (mostly p), and 1% on the half of the atoms that is furthest from the defect.", "bonds_and_near_distances_that_change_most_Å_from_+3_to_+2": ["O3–Cu1 1.811 → 1.912", "O4–Cu1 1.811 → 1.912", "O1–Cu1 1.803 → 1.902", "O2–Cu1 1.803 → 1.902", "Hf3–O4 2.311 → 2.213", "Hf4–O3 2.311 → 2.213"], "columns": "atom | place at x = 0, in Å from the defect's middle | move to x = 1, in Å | moments at x = 0 and 1, in μB | Bader charges likewise", "nearest_atoms": ["Cu1 | 0.00 0.00 0.00 | 0.00 0.00 0.00 | 0.00 0.64 | 1.25 1.10", "O1 | 0.46 1.56 -0.77 | 0.04 0.08 -0.04 | 0.00 0.08 | -1.21 -1.32", "O2 | -0.46 -1.56 0.77 | -0.04 -0.08 0.04 | 0.00 0.08 | -1.21 -1.32", "O3 | -0.01 -0.79 -1.63 | -0.01 -0.04 -0.10 | 0.00 0.08 | -1.22 -1.33", "O4 | 0.01 0.79 1.63 | 0.01 0.04 0.10 | 0.00 0.08 | -1.22 -1.33", "Hf1 | -1.95 -0.23 1.68 | 0.05 -0.01 0.00 | 0.00 0.00 | 2.73 2.72", "Hf2 | 1.95 0.23 -1.68 | -0.05 0.01 0.00 | 0.00 0.00 | 2.73 2.72", "O5 | 2.33 -1.23 -0.15 | -0.01 0.00 0.00 | 0.00 0.00 | -1.41 -1.41", "O6 | -2.33 1.23 0.15 | 0.01 0.00 0.00 | 0.00 0.00 | -1.41 -1.41", "Hf3 | 0.81 0.16 3.70 | -0.01 0.03 -0.01 | 0.00 0.01 | 2.79 2.79", "Hf4 | -0.81 -0.16 -3.70 | 0.01 -0.03 0.01 | 0.00 0.01 | 2.79 2.79"]}, "curves_in_HSE06": {"columns": "x | Q in u½Å | the cell's energy in eV above its own minimum, of Cu_i(+3) | of Cu_i(+2). Brackets mark a point that the curve leaves out, as one charge's electrons are changing their state there or before it, and a dash one that wasn't obtained.", "points": ["-1.65 | -3.21 | 2.623 | 6.572", "-1.24 | -2.42 | 1.419 | 4.566", "-0.84 | -1.63 | 0.617 | 2.978", "-0.43 | -0.83 | 0.153 | 1.741", "0.00 | 0.00 | 0.000 | 0.829", "0.25 | 0.49 | 0.049 | 0.459", "0.50 | 0.97 | 0.190 | 0.201", "0.75 | 1.46 | 0.414 | 0.049", "1.00 | 1.95 | 0.712 | 0.000", "1.42 | 2.77 | 1.346 | 0.134", "1.89 | 3.69 | (2.175) | 0.590", "2.39 | 4.65 | (3.079) | 1.390", "2.92 | 5.69 | – | 2.586"]}, "host_crystal": {"primitive_cell_Å": ["5.1136 0.0000 -0.0068", "0.0000 5.1816 0.0000", "-0.8647 0.0000 5.2237"], "supercell_matrix": [[-1, 2, -1], [1, 2, 1], [2, -1, -1]], "nearest_image_Å": 12.4, "means_over_directions_in_r²SCAN": {"optical_permittivity": 4.55, "static_permittivity": 17.6, "mean_longitudinal_optical_phonon_meV": 83}, "masses_of_one_band_and_valley_in_HSE06": {"electron": {"density_of_states": 1.6, "harmonic_mean": 1.3}, "hole": {"density_of_states": 3.1, "harmonic_mean": 2.7}}}, "run_times": ["HSE06 relaxation and search for lower electronic states in our DFT code, 3 runs (145 atoms): 29 to 35 s each on one H200.", "HSE06 in our DFT code: both charges' relaxations, the points of both curves, and the searches for lower electronic states (145 atoms): 263 s on one H200.", "HSE06 relaxation of the perfect supercell, and band edges in the primitive cell, in our DFT code (144 atoms): 19 s on one H200.", "HSE06 electron–phonon couplings with the band edges in our DFT code (145 atoms): 157 s on one H200.", "DD-r²SCAN in our DFT code: both charges' relaxations, the points of both curves, and the searches for lower electronic states (145 atoms): 344 s on one H200.", "DD-r²SCAN relaxation of the perfect supercell, and band edges in the primitive cell, in our DFT code (144 atoms): 17 s on one H200.", "HISS in our DFT code: both charges' relaxations, the points of both curves, and the searches for lower electronic states (145 atoms): 333 s on one H200.", "HISS relaxation of the perfect supercell, and band edges in the primitive cell, in our DFT code (144 atoms): 49 s on one H200.", "r²SCAN in our DFT code: both charges' relaxations, the points of both curves, and the searches for lower electronic states (145 atoms): 1,059 s on 32 vCPUs (AMD EPYC).", "r²SCAN relaxation of the perfect supercell, and band edges in the primitive cell, in our DFT code (144 atoms): 20 s on 32 vCPUs (AMD EPYC)."]}